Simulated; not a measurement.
{"formula": "SnP", "space_group": "I4mm", "property": "electric field gradients and quadrupole couplings", "method": {"name": "r²SCAN", "program": "dft", "known_error": "In our tests on 74 crystals, 83 quadrupole couplings of various elements lay typically 10% from the measured ones, and within 25% four times in five, though small ones can be far off."}, "notes": ["The gradients are for atoms at rest. Vzz is the tensor's principal value of largest size.", "Spin–orbit coupling is left out, which can move the gradients at and beside Sn. In our tests it moved some heavy elements' by next to nothing, and Bi's in Bi₂Se₃ by over half.", "The remaining notes are on the crystal's structure and ground state.", "The measured crystal that matches it was made under high pressure, and may be only metastable at normal pressure.", "A real form can lie above another if it is made at high pressure or temperature. DFT can also misrank two forms, as r²SCAN puts rutile above anatase, and hcp Co above bcc."], "caution": "Some of these results are doubtful; see the notes after them.", "values": {"sites": {"Sn": {"Vzz_1e21_V_per_m2": -2.9, "asymmetry": 0.0}, "P": {"Vzz_1e21_V_per_m2": -2.13, "asymmetry": 0.0, "Vzz_axis": "along c (towards a neighbouring Sn)"}}}, "structure": {"cell": {"a": 3.835, "c": 6.092}, "sites": [["Sn", "2a", 0, 0, 0], ["P", "2a", 0, 0, 0.4282]], "relaxed_in": "r²SCAN", "starting_structure": "a measured one from the Crystallography Open Database"}, "ground_state": {"method": "r²SCAN", "program": "dft", "energy_above_hull_meV_per_atom": 41, "magnetic_order": "none"}, "notes_on_the_results": {"notes": ["By Löwdin's projections, P's p orbital along the axis of Vzz holds 1.27 electrons, and the two across it 1.21 each on average. These counts move charge from anions to cations, so they compare only between sites with like neighbours, and to about 0.03 electron. So small an imbalance says little about the gradient.", "At Sn, a coarser mesh of k-points may change the gradient by up to a quarter, or by 0.04 × 10²¹ V/m² where it is small.", "The remaining notes are on the crystal's structure and ground state.", "The crystal lies 41 meV per atom above another structure of this formula, one from our own calculations in space group P-3."]}, "run_times": {"this_property": ["r²SCAN single point with electric field gradients, 2 runs (2 atoms): 9 s (21×21×21 k-mesh) and 24 s (29×29×29 k-mesh) on 4 vCPUs.", "r²SCAN single point (2 atoms, 17×17×17 k-mesh): 6 s on 4 vCPUs (AMD EPYC).", "Together these used 2.6 vCPU-minutes."]}}